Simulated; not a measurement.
{"formula": "Ba6Zn2N", "space_group": "P2_1/c", "property": "plasma frequency and Fermi velocity", "method": {"name": "r²SCAN", "program": "The DFT code and BoltzTraP2 26.3.1", "known_error": "In our tests on 28 metals, its plasma frequencies missed the measured ones by 13% in the median and were mostly too high, most of all in the magnets Fe and FeSn, at 1.7 and 2.6 times the measured."}, "notes": ["BoltzTraP2 interpolated the bands from 617 irreducible k-points. The sums over the Fermi surface are at 300 K, without spin–orbit coupling. The plasma frequency is Drude's, unscreened. All electrons are taken to have one mean free path λ, which isn't calculated. Correlations that make electrons heavier are left out.", "These are the figures of the magnetic order that is given, and can change much with that order.", "The remaining notes are on the crystal's structure and ground state.", "r²SCAN can give a metal moments that are too large, or that the real one lacks, and can choose the wrong order."], "caution": "The crystal's structure or ground state is in some doubt; see the notes after the results.", "values": {"plasma_frequency_eV": 0.83, "rms_fermi_velocity_1e5_m_per_s": 1.71, "resistivity_times_mean_free_path_1e-16_ohm_m2": 137, "lowest_plasma_frequency_eV": 0.63, "highest_plasma_frequency_eV": 0.98, "resistivity_times_mean_free_path_along_best_axis_1e-16_ohm_m2": 110, "resistivity_times_mean_free_path_along_worst_axis_1e-16_ohm_m2": 213, "spin_polarisation_of_current_percent": -1}, "structure": {"cell": {"a": 7.861, "b": 8.459, "c": 13.383, "beta": 125.05}, "sites": [["Ba", "4e", 0.1334, 0.0206, 0.236], ["Ba", "4e", 0.2263, 0.7236, 0.049], ["Ba", "4e", 0.3345, 0.183, 0.0507], ["Zn", "4e", 0.2765, 0.0768, 0.7493], ["N", "2a", 0, 0, 0]], "relaxed_in": "r²SCAN", "starting_structure": "a calculated one from the Alexandria database"}, "ground_state": {"method": "r²SCAN", "program": "dft", "energy_above_hull_meV_per_atom": 25, "magnetic_order": "ferrimagnetic"}, "notes_on_the_results": {"notes": ["The plasma frequency is 0.98 eV along b, 0.86 at 15° from the normal to the ab plane and 0.63 at 15° from a, with a root mean square of 0.83.", "The resistivity times λ is 110 × 10⁻¹⁶ Ω m² along b, 124 at 12° from the normal to the ab plane and 213 at 12° from a, with a harmonic mean of 137.", "The mean plasma frequency is 0.59 eV for the majority spin and 0.59 eV for the minority spin, which add in squares. In these sums the two spins have 0.15 and 0.22 states per eV and atom, with root-mean-square velocities of 1.88 and 1.59 × 10⁵ m/s. With one relaxation time, the current's spin polarisation is 1%, in favour of the minority spin.", "The remaining notes are on the crystal's structure and ground state.", "In its magnetic order, a distortion shifts atoms by up to 0.02 Å, which is averaged out in the structure that is given."]}, "run_times": {"this_property": ["r²SCAN single point with band energies, 7 runs (18 atoms, 144 k-points, spin-polarised): from 2.7 min (bands at 90 k-points) to 6.3 min (bands at 617 k-points) on 16 vCPUs, summing to 34 min.", "BoltzTraP2, band interpolation and Boltzmann transport, 4 runs (18 atoms, 17 bands): from 3 s (33 irreducible k-points) to 4 s (617 irreducible k-points) on 4 vCPUs (AMD EPYC), summing to 13 s.", "Together these used 9.0 vCPU-hours."]}}